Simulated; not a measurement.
{"formula": "LaPuO2Te", "space_group": "I4mm", "property": "band gap", "method": {"name": "HSE06, without phonons or spin–orbit coupling", "program": "dft", "known_error": "We have no test on such magnets, and in our tests on four magnetic dioxides of actinides HSE06 missed the measured gap by 0.3 eV on average."}, "notes": ["The least direct gap is taken within one spin.", "HSE06's band edges were sought on its k-mesh, at points where the ground state's bands lie at or near their edges, and where its own levels pointed to a narrower gap. So a place that symmetry doesn't fix is usually taken from those bands, and is only rough.", "Spin–orbit coupling, which is left out, splits a partly filled f shell, and may change this gap markedly.", "Coordinates of k are in the reciprocal axes of the conventional cell.", "The remaining notes are on the crystal's structure and ground state.", "A partly filled 5f shell has several states in r²SCAN, and a calculation can end in one that is up to 0.1 eV per atom above the lowest, with another gap and another ranking of the magnetic orders.", "r²SCAN puts the filled 5f levels of plutonium too high and the empty ones too low, so the real gap may be much wider than r²SCAN's, as it was by 1.5 to 2 eV in our tests of three dioxides.", "r²SCAN can choose the wrong magnetic order, or give one to a crystal that really has none."], "caution": "The crystal's structure or ground state is in some doubt; see the notes after the results.", "values": {"band_gap_eV": 2.33, "gap_type": "indirect", "valence_top_at": "near k = (0.25, 0, 0)", "conduction_bottom_at": "zone-boundary point k = (0, 0, 1)", "least_direct_gap_eV": 2.39, "least_direct_gap_at": "zone-boundary point k = (0, 0, 1)", "band_gap_with_spin_orbit_eV": null}, "structure": {"cell": {"a": 4.069, "c": 12.991}, "sites": [["La", "2a", 0, 0, 0], ["Pu", "2a", 0, 0, 0.3154], ["O", "4b", 0, 0.5, 0.4043], ["Te", "2a", 0, 0, 0.6599]], "relaxed_in": "r²SCAN", "starting_structure": "a calculated one from the Alexandria database"}, "ground_state": {"method": "r²SCAN", "program": "dft", "energy_above_hull_meV_per_atom": 3, "band_gap_eV": 0.45, "band_gap_with_spin_orbit_eV": 0.42, "magnetic_order": "ferromagnetic", "kind_of_order_is_decided_in_this_method": false}, "notes_on_the_results": {"notes": ["Both edges belong to the majority spin.", "HSE06 with spin–orbit coupling isn't set up here for magnets. The change that the coupling makes in r²SCAN would leave a gap of 2.30 eV, but what it does to this partly filled shell there needn't hold in HSE06.", "The remaining notes are on the crystal's structure and ground state.", "The ground state's moments on plutonium are the spins alone, without the orbital moments that spin–orbit coupling brings. The real moments on plutonium, and their order, may be quite different, or they may vanish.", "A distortion to a lower symmetry strains the crystal by up to 0.7% and shifts atoms by up to 0.07 Å, which is averaged out in the structure that is given."]}, "run_times": {"this_property": ["HSE06 single point with band energies, 2 runs (5 atoms, 64 k-points, bands at 6 k-points, spin-polarised): 3.1 to 4.7 min each on 16 vCPUs (Intel Xeon).", "PBEsol+U single point, 2 runs (5 atoms, 36 k-points, spin-polarised): 6 to 29 s each on 4 vCPUs (Intel Xeon).", "PBEsol+U search for the lowest filling of the orbitals (5 atoms, 36 k-points, spin-polarised, light settings): 54 s on 4 vCPUs (Intel Xeon).", "Together these used 2.2 vCPU-hours."]}}